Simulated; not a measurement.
{"step": "cyclo[CH(O)CHCHCHCHCH]* → cyclo[CCHCH(O)CHCHCH]* + H*", "face": "Rh(211)", "about": "Part of a network of reactions for the thermal atomic layer deposition of Rh on itself. The slab was cut from the crystal at rev-vdW-DF2's lattice (a = 3.811 Å), and is 8.4 Å thick, with its lowest 50% of atoms held. It has (111) terraces three atoms wide, between (100) steps. In rev-vdW-DF2's tests of this slab with Cl, CO and an adatom, a finer k-mesh than the energies' moved an energy of adsorption by up to 0.02 eV (1.3%), a wider cell (where the site was the same) by 0.006 eV (0.4%), and more held layers by 0.03 eV (1.7%), where the percentages are of those energies' mean size. The clean slab has no moment in rev-vdW-DF2, but r²SCAN+rVV10 has a magnetic state that is 2 meV an atom lower, which isn't used.", "method": "Plane-wave PAW DFT in our DFT code. rev-vdW-DF2 made the structures and vibrations, from starts that learned potentials proposed, and r²SCAN+rVV10, optB88-vdW and RPBE are single points on those structures. optB88-vdW is close kin to rev-vdW-DF2, so their agreement shows little, and RPBE has no dispersion, so it binds large fragments too weakly. A star marks what is adsorbed. Each fragment is alone in its cell on a clean face, where a film that grows is crowded and rough. Energies are electronic, with no zero-point energy unless they say so. The slab is Rh72, with its lowest 36 atoms held, in a cell of 1.07 nm² by 25 Å, with a dipole correction. Its k-mesh is 2×2 shifted for structures and 3×3 for energies, which are extrapolated from a Gaussian smearing of 0.2 eV. Each energy had a search for lower electronic states. rev-vdW-DF2's also tested for a magnet, and the other methods have spin only where it found one. Wavenumbers are with the slab held still, so by the reduced mass the stretch of a bond to one of its atoms is too low, by up to about half where that atom is much the lighter. Reactants and products are each at their lowest found, and apart, from runs that aren't among those timed here. Atoms count as bonded within 1.22 times the sum of their covalent radii plus 0.1 Å, and hollows of different stacking aren't told apart.", "search": "The learned potential PET-MAD began 18 scans and 40 guesses with the bonds half made, and refined the lowest, which it also tried at 24 other places. Another learned potential climbed from 32 copies of the lowest tops. DFT tried 4 of the lowest paths, and a lower one may exist. Moves between sites and conformers are taken to be faster than the step. One calculator jumped between all these structures, which is the likely cause of any warning on its trajectory's energy.", "known_errors": ["Against 15 barriers of small molecules on Ru, Rh, Ir and NiAl, derived from measurements (three are those of functionals that match molecular beams, one of them RPBE), the mean absolute error was 0.41 eV (46% of the mean size) in rev-vdW-DF2, 0.50 (55%) in r²SCAN+rVV10, 0.35 (39%) in optB88-vdW and 0.16 (18%) in RPBE. On average rev-vdW-DF2 put the 7 from the gas 0.56 eV (77%) too low, the 5 splittings on the surface 0.29 eV (31%) too low and the 3 recombinations 0.28 eV (22%) too high. In rev-vdW-DF2, 29 differences between them of over 0.2 eV (0.87 on average) were 58% off, and 86% had the right sign. So rev-vdW-DF2 missed our pass mark (0.2 eV and 25%, with differences under 50% off and 85% right in sign). RPBE met it. Trends between faces are barely tested. No measured case had a halogen, a precursor or a large ligand, or was on Mo or a silicide.", "A random 162 steps were searched again on PET-MAD alone, about three times as hard and from another seed. In rev-vdW-DF2 its top was over 0.1 eV lower (about 14% of a typical barrier) in 24, and that much higher in 11. Only 10 of the lower ones were converged saddles that lead to the products, and those were at most 0.5 eV lower.", "As a test of the program alone, VASP made r²SCAN+rVV10 single points on the same structures for 1099 steps of smaller fragments without spin. Its barriers differed from our DFT code's by a mean 0.004 eV (0.6% of their mean size), and by at most 0.03."], "outcome": "The top is a saddle that was converged on DFT's forces, with a negative curvature along its mode. DFT relaxations from its two sides gave the structures before and after it. Those could stop at 0.05 eV/Å, so either may be a shelf and no true minimum.", "top_above_the_reactants_eV": {"rev-vdW-DF2": 0.88, "r²SCAN+rVV10": 0.91, "optB88-vdW": 0.94, "RPBE": 0.9, "range": "0.06 eV, 7% of their mean size (0.06 eV without RPBE)"}, "reaction_energy_eV": {"rev-vdW-DF2": 0.33, "r²SCAN+rVV10": 0.17, "optB88-vdW": 0.47, "RPBE": 0.64, "range": "0.47 eV, 117% of their mean size (0.30 eV without RPBE)", "signs": "agree"}, "rates": {"about": "By transition-state theory, at kT/h over the highest in free energy of the top and the two sides, with no tunnelling, diffusion or count of equivalent paths. Where two fragments meet, a constant is per site, and is to be multiplied by both coverages. The adsorbate's atoms vibrate harmonically on a rigid slab, with imaginary modes and those under 50 cm⁻¹ raised to that, which understates the entropy of what is loosely bound.", "°C": [200, 300, 400], "forward": {"rev-vdW-DF2_zero_point_change_to_the_top_eV": -0.17, "rev-vdW-DF2_prefactor_over_the_top_at_300_°C_per_s": "8.6e+12", "log10_rate_constant_per_s": {"rev-vdW-DF2": [5.4, 6.8, 7.7], "r²SCAN+rVV10": [5.0, 6.5, 7.5], "optB88-vdW": [4.7, 6.2, 7.3], "RPBE": [5.1, 6.5, 7.5], "range": [0.7, 0.6, 0.4], "range_without_RPBE": [0.7, 0.6, 0.4]}}, "backward": {"rev-vdW-DF2_zero_point_change_to_the_top_eV": 0.03, "rev-vdW-DF2_prefactor_over_the_top_at_300_°C_per_s": "8.1e+12", "log10_rate_constant_per_s": {"rev-vdW-DF2": [6.7, 7.8, 8.6], "r²SCAN+rVV10": [4.7, 6.2, 7.2], "optB88-vdW": [7.6, 8.5, 9.2], "RPBE": [9.7, 10.3, 10.7], "range": [5.0, 4.1, 3.5], "range_without_RPBE": [2.9, 2.3, 2.0]}}}, "in_rev-vdW-DF2": {"apart": {"cyclo[CH(O)CHCHCHCHCH]*": "O to 1 Rh; C to 1 Rh (×5)", "H*": "H to 2 Rh", "cyclo[CCHCH(O)CHCHCH]*": "O to 1 Rh; C to 1 Rh (×4); H to 1 Rh; C to 2 Rh"}, "along_the_path": {"before": {"eV_against_the_top_on_the_structures_mesh": -0.87, "parting_C6–H7_Å": 1.1, "bonded": "O to 1 Rh; C to 1 Rh (×5)"}, "top": {"eV_against_the_top_on_the_structures_mesh": 0.0, "parting_C6–H7_Å": 1.74, "bonded": "O to 1 Rh; C to 1 Rh (×4); C to 2 Rh; H to 1 Rh"}, "after": {"eV_against_the_top_on_the_structures_mesh": -0.49, "parting_C6–H7_Å": 3.01, "bonded": "O to 1 Rh; C to 1 Rh (×4); C to 2 Rh; H to 2 Rh"}}, "at_the_top": {"bonds_to_the_slab_Å": {"O1–Rh(s)": [1.96], "C4–Rh(s)": [2.1], "C6–Rh(s)": [2.1, 2.16], "H7–Rh(s)": [1.62], "C8–Rh(s)": [2.1], "C10–Rh(s)": [2.36], "C12–Rh(s)": [2.2]}, "own_bonds_Å": {"O1–C2": 1.42, "C2–C4": 1.54, "C4–C6": 1.43, "C6–C8": 1.48, "C8–C10": 1.46, "C2–C12": 1.52, "C10–C12": 1.41}, "bader_charge_e": -0.6, "bader_charges_e": {"O1": -0.9, "C2": 0.53, "C4": -0.09, "C6": -0.17, "C8": -0.07, "C10": -0.07, "C12": -0.08}, "work_function_eV": {"clean": 5.15, "with_it": 4.78}, "d_band_centre_of_the_bonded_atoms_when_clean_eV": -1.7, "largest_move_of_a_slab_atom_Å": 0.25, "wavenumbers_cm-1": "764i 105 151 162 279 337 355 380 420 457 464 487 550 588 652 762 775 812 833 854 898 929 947 976 1039 1114 1183 1228 1244 1299 1316 1337 1415 1826 2820 3010 3029 3047 3048", "structure_Å": "O1 0.00 0.00 2.00; C2 0.34 -1.33 2.38; H3 0.19 -1.37 3.48; C4 1.82 -1.59 2.04; H5 2.54 -0.89 2.49; C6 2.24 -2.84 1.48; H7 3.86 -3.36 1.81; C8 1.28 -3.95 1.36; H9 1.59 -4.95 1.70; C10 -0.14 -3.63 1.42; H11 -0.85 -4.47 1.41; C12 -0.60 -2.33 1.73; H13 -1.65 -2.21 2.02; Rh(s) -0.25 0.32 0.08; Rh(s) 1.87 -1.37 -0.05; Rh(s) 3.87 -3.19 0.20; Rh(s) 1.48 -4.00 -0.73; Rh(s) -0.62 -2.30 -0.47"}}, "run_times": ["a search for a fragment's poses with the learned potential PET-MAD (85 atoms): 1,005 s on 16 vCPUs (Intel Xeon).", "a search for a step's saddles with the learned potential PET-MAD (85 atoms): 740 s on 16 vCPUs (AMD EPYC).", "rev-vdW-DF2 search for a saddle and its ends in our DFT code, with the learned potential PET-MAD choosing the steps, 2 runs (85 atoms): 567 to 1,378 s each on 16 vCPUs (Intel Xeon).", "rev-vdW-DF2 relaxation of a slab in our DFT code (72 atoms): 34 s on 16 vCPUs (AMD EPYC).", "rev-vdW-DF2 single point on a slab in our DFT code, with a search for lower electronic states, 3 runs (72 to 85 atoms): 25 to 406 s each on 16 vCPUs (AMD EPYC).", "r²SCAN+rVV10 single point on a slab in our DFT code, with a search for lower electronic states, 2 runs (72 to 85 atoms): 122 to 193 s each on 16 vCPUs (AMD EPYC).", "optB88-vdW single point on a slab in our DFT code, with a search for lower electronic states, 2 runs (72 to 85 atoms): 38 to 92 s each on 16 vCPUs (AMD EPYC).", "RPBE single point on a slab in our DFT code, with a search for lower electronic states, 2 runs (72 to 85 atoms): 29 to 46 s each on 16 vCPUs (AMD EPYC).", "searches for saddles and their ends with a learned potential, and not DFT (85 atoms): 17 s on one shared H100.", "rev-vdW-DF2 force constants of an adsorbate by finite differences in our DFT code, 3 runs (85 atoms): 384 to 869 s each on 16 vCPUs (AMD EPYC)."]}